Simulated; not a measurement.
{"formula": "TaNi6Cu5", "space_group": "P2/m", "property": "electric field gradients and quadrupole couplings", "method": {"name": "r²SCAN", "program": "our DFT code", "known_error": "In our tests on 74 crystals, 83 quadrupole couplings of various elements lay typically 10% from the measured ones, and within 25% four times in five, though small ones can be far off."}, "notes": ["The gradients are for atoms at rest. Vzz is the tensor's principal value of largest size. A coupling is the size of eQVzz/h, for the isotope's tabulated quadrupole moment Q (Stone, IAEA, INDC(NDS)-0833, 2021). A site's number counts its element's sites in the structure's order.", "Spin–orbit coupling is left out, which can move the gradients at and beside Ta. In our tests it moved some heavy elements' by next to nothing, and Bi's in Bi₂Se₃ by over half."], "caution": "Some of these results are doubtful; see the notes after them.", "structure": {"cell": {"a": 4.272, "b": 5.215, "c": 6.158, "beta": 94.51}, "sites": [["Ta", "1a", 0, 0, 0], ["Ni", "2j", 0.5, 0.257, 0], ["Ni", "4o", 0.1539, 0.2527, 0.3351], ["Cu", "1b", 0, 0.5, 0], ["Cu", "2m", 0.3495, 0, 0.6638], ["Cu", "2n", 0.344, 0.5, 0.6679]], "relaxed_in": "r²SCAN", "starting_structure": "a calculated one from the Alexandria database"}, "values": {"sites": {"Ta": {"Vzz_1e21_V_per_m2": 2.52, "asymmetry": 0.67, "isotope": "181Ta", "quadrupole_coupling_size_MHz": 193, "highest_NQR_line_MHz": 39.5}, "Ni1": {"Vzz_1e21_V_per_m2": -3.37, "asymmetry": 0.95, "isotope": "61Ni", "quadrupole_coupling_size_MHz": 13.2, "highest_NQR_line_MHz": 7.54}, "Ni2": {"Vzz_1e21_V_per_m2": 4.3, "asymmetry": 0.11, "isotope": "61Ni", "quadrupole_coupling_size_MHz": 16.8, "highest_NQR_line_MHz": 8.43}, "Cu1": {"Vzz_1e21_V_per_m2": 3.45, "asymmetry": 0.1, "Vzz_axis": "along b (towards a neighbouring Ta)", "isotope": "63Cu", "quadrupole_coupling_size_MHz": 18.4, "highest_NQR_line_MHz": 9.19}, "Cu2": {"Vzz_1e21_V_per_m2": 1.7, "asymmetry": 0.14, "Vzz_axis": "along its bonds to Cu and Ta", "isotope": "63Cu", "quadrupole_coupling_size_MHz": 9.04, "highest_NQR_line_MHz": 4.53}, "Cu3": {"Vzz_1e21_V_per_m2": -0.37, "asymmetry": 0.5, "Vzz_axis": "at 67° to its shortest bond (to Ni)", "isotope": "63Cu", "quadrupole_coupling_size_MHz": 1.96, "highest_NQR_line_MHz": 1.02}}}, "ground_state": {"method": "r²SCAN", "program": "our DFT code", "energy_above_hull_meV_per_atom": 79, "magnetic_order": "none"}, "notes_on_the_results": {"notes": ["At Cu3, a coarser mesh of k-points changes the gradient by 10%.", "By Löwdin's projections, Cu1's d orbitals hold 9.70 electrons, and dxy + dx²−y² − (dxz + dyz)/2 − dz² is +0.07, with z along the axis of Vzz; Cu2's d orbitals hold 9.72 electrons, and dxy + dx²−y² − (dxz + dyz)/2 − dz² is +0.04, with z along the axis of Vzz; Cu3's d orbitals hold 9.76 electrons, and dxy + dx²−y² − (dxz + dyz)/2 − dz² is +0.01, with z along the axis of Vzz. These counts move charge from anions to cations, so they compare only between sites with like neighbours, and to about 0.03 electron. A positive imbalance makes Vzz more positive, but uneven p orbitals, which aren't counted, often outweigh it.", "The gradient at Ni1 and Ni2 is less sure than the known error says. In our repeats of gradients over 0.3 × 10²¹ V/m² that passed our other checks, our DFT code's and VASP's sizes differed by over a quarter at 17 of 48 sites of Ni and 12 of 44 of Ir, against 4% of all others.", "At Ta, Ni1 and Ni2, a coarser mesh of k-points may change the gradient by up to a quarter, or by 0.04 × 10²¹ V/m² where it is small.", "Where the asymmetry is near 1, Vzz's sign and axis say little."]}, "run_times": {"this_property": ["Our DFT code, r²SCAN single point with electric field gradients, 2 runs (12 atoms): 47 s (648 k-points) and 1.7 min (1,344 k-points) on 16 vCPUs (Intel Xeon).", "Our DFT code, r²SCAN single point (12 atoms, 648 k-points): 53 s on 16 vCPUs (Intel Xeon).", "Together these used 54 vCPU-minutes."]}}